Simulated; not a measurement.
{"formula": "LiMnPO4", "space_group": "Pnma", "property": "relaxed structure and ground state", "method": {"name": "RPBE", "program": "dft", "in_general": "The crystal is relaxed with density functional theory in a plane-wave PAW code, using RPBE, a GGA functional, with spin. DFT starts from a learned potential's guess (PET-MAD or PET-OMat) where that lies near the starting structure, and from the starting structure too where the guess goes far. A few collinear magnetic orders are tried wherever a moment survives, and the relaxation keeps the starting symmetry unless such an order lowers it. All this is at 0 K, for perfectly ordered crystals, without zero-point energy, spin–orbit coupling, a Hubbard U or long-range dispersion forces."}, "structure": {"cell": {"a": 10.69, "b": 6.237, "c": 4.848}, "sites": [["Li", "4a", 0, 0, 0], ["Mn", "4c", 0.217, 0.25, 0.4754], ["P", "4c", 0.4065, 0.25, 0.9109], ["O", "4c", 0.0426, 0.25, 0.7094], ["O", "4c", 0.4022, 0.25, 0.2294], ["O", "8d", 0.162, 0.55, 0.2788]], "relaxed_in": "RPBE", "starting_structure": "a measured one from the Crystallography Open Database", "before_relaxation": {"space_group": "Pnma", "cell": {"a": 10.46, "b": 6.1, "c": 4.744}, "sites": [["Li", "4a", 0, 0, 0], ["Mn", "4c", 0.2183, 0.25, 0.4719], ["P", "4c", 0.4077, 0.25, 0.9081], ["O", "4c", 0.0439, 0.25, 0.7073], ["O", "4c", 0.4032, 0.25, 0.2336], ["O", "8d", 0.1609, 0.5492, 0.2781]]}}, "values": {"volume_Å3_per_atom": 11.54, "density_g_per_cm3": 3.22, "formation_energy_eV_per_atom": -1.994, "band_gap_eV": 2.78, "least_direct_gap_eV": 2.83, "magnetic_order": "antiferromagnetic", "net_spin_moment_μB_per_formula_unit": 0.0, "largest_atomic_spin_moment_μB": 4.2}, "measured": ["Measured at an unlisted temperature: a = 10.460 Å, b = 6.100 Å and c = 4.744 Å (Geller and Durand, Acta Crystallographica, 1960; COD 9011037). The relaxed volume is 6.8% larger. In the measured cell, the relaxed fractional coordinates put every atom within 0.03 Å of its measured place."], "notes_on_the_results": {"notes": ["Relaxed LiMnPO₄: space group Pnma, 28 atoms in the primitive cell, 11.54 Å³ per atom, 3.22 g/cm³", "Neighbours: Li has 6 O (2 at 2.15, 2 at 2.22 and 2 at 2.29 Å) [LiO₆ octahedron, angles 70 to 110°]. Mn has 6 O (3 at 2.18, 1 at 2.31 and 2 at 2.32 Å) [MnO₆ octahedron, angles 65 to 118°]. P has 4 O (1 at 1.54, 1 at 1.57 and 2 at 1.58 Å). O1 has 1 P at 1.57 Å, 2 Li at 2.15 Å and 1 Mn at 2.18 Å. O2 has 1 P at 1.54 Å, 2 Li at 2.29 Å and 1 Mn at 2.31 Å. O3 has 1 P at 1.58 Å, 2 Mn at 2.18 and 2.32 Å and 1 Li at 2.22 Å. The shortest Li–Li distance is 3.12 Å and Li–Mn 3.41 Å.", "Formation energy: −1.994 eV per atom, from bcc Li (space group Im-3m), α-Mn (space group I-43m, taken as ferrimagnetic, unlike the real metal), black P (space group Cmce; measured enthalpies usually start from red P or else from white P, which lies higher) and O₂ molecules.", "Magnetism: antiferromagnetic, with no net moment. Spins are opposed in all of the Mn–Mn pairs at 4.01 Å and in none at 4.85 Å. The spins form alternating (010) layers, 3.1 Å apart. The moments within atomic spheres, whose radii are about 0.4 of each atom's shortest bond and so grow with it, are Mn ±4.20 μB.", "This is the lowest state found from 15 collinear starts. On the structure relaxed from parallel spins, rougher runs with fewer k-points give the states these energies in meV per Mn, by the share of Mn–Mn pairs that are opposed: this order (all at 4.01 Å, none at 4.85 Å and all at 5.59 Å), −26; all at 4.01 Å, none at 4.85 Å and none at 5.59 Å, −23; half at 4.01 Å, all at 4.85 Å and half at 5.59 Å, −15.9; half at 4.01 Å, none at 4.85 Å and half at 5.59 Å, −15.9; parallel, 0. With the full k-points, and relaxed only where that promised a gain, this state lies 26 meV per Mn below parallel spins. Relaxing this order promised next to no gain, so its structure is the one to which the parallel start relaxed. The list leaves out further states, from −15.8 up.", "Band gap (RPBE): 2.78 eV, indirect, from the zone-boundary point k = (0, 0.5, 0) to Γ. The least direct gap is 2.83 eV, at the zone-boundary point k = (0, 0.5, 0). Here k is in the reciprocal axes of the conventional cell."]}, "run_times": {"this_calculation": ["The learned potential PET-OMat, first guess at the structure, which DFT may not use (28 atoms): 9 s on 4 vCPUs (AMD EPYC).", "RPBE single point, 15 runs (spin-polarised): from 10 s (28 atoms, 24 k-points, light settings) to 25 s (56 atoms, 8 k-points, light settings) on 4 vCPUs (AMD EPYC), summing to 3.9 min.", "RPBE single point, 6 runs (spin-polarised): from 6 s (56 atoms, 12 k-points, light settings) to 19 s (28 atoms, 120 k-points) on 16 vCPUs, summing to 63 s.", "RPBE relaxation (28 atoms, 36 k-points, spin-polarised, 8 steps): 11 s on 16 vCPUs (AMD EPYC).", "RPBE single point with band energies, 2 runs (28 atoms, 120 k-points, spin-polarised): 17 s (bands at 8 k-points) and 27 s (bands at 68 k-points) on 16 vCPUs (AMD EPYC).", "Together these used 48 vCPU-minutes."]}}